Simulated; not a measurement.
{"formula": "NaCdScF6", "space_group": "P4_2nm", "property": "orbital make-up of the electronic states", "method": {"name": "r²SCAN, with Löwdin's projections of the states", "program": "our DFT code", "known_error": "In our tests on 61 crystals, our DFT code and VASP agreed within 0.05 eV on a centre and 1 point on a share nine times in ten, but another choice of orbitals often changes a share by 10 to 60% of itself, and typically moves a centre by 0.1 eV, or by 0.3 for an early metal's d and 0.7 for a metal's p."}, "notes": ["Our DFT code projects the states on free atoms' orbitals, made orthogonal by Löwdin's method, and our own script averages over energy, so counts and shares are approximate.", "A shell's centre is the mean energy of the middle 80% of its filled states, over all its element's atoms, and its marks are the means around their 10% and 90% points. Its count includes its share of the bonds, so a formally empty shell has one too.", "What a shell has below the lowest energy that is counted, as in the 2s bands of N, O and F, is left out, so its count can be short.", "In our tests against measurement (in arXiv:1505.05245 and arXiv:2007.11150), r²SCAN put the d states of Zn and Cd 1.6 to 3.2 eV too high.", "Energies are from the valence-band top, and states are counted down to −12 eV, or −17 for Cd 4d. A shell may have gaps between its marks, so its centre is a mean and needn't be a level. Weight in a distant band can pull a mark far out, and the centre too.", "The shares of the highest filled and the lowest empty state are means over any states that are degenerate with them. Those within 0.3 eV can differ, since a flatter band nearby can outweigh that state.", "The d shell of Sc is wide enough to take in part of the neighbours' states, so its weight in the filled states can be too high.", "The remaining notes are on the crystal's structure and ground state.", "The gap of a halide in r²SCAN is typically 25 to 35% too narrow, by our tests."], "caution": "Some of these results are doubtful; see the notes after them.", "values": {"filled_shells": {"Cd 4d": {"electrons_per_atom": 9.9, "centre_eV": -4.36, "lower_mark_eV": -4.9, "upper_mark_eV": -1.7}, "Sc 3d": {"electrons_per_atom": 1.0, "centre_eV": -2.04, "lower_mark_eV": -3.2, "upper_mark_eV": -1.2}, "F 2p": {"electrons_per_atom": 5.7, "centre_eV": -1.39, "lower_mark_eV": -2.9, "upper_mark_eV": -0.4}}, "shares_within_0.3_eV_of_the_valence_band_top_percent": {"F 2p": 82, "Cd 4d": 16, "Sc 3d": 1, "the rest": 1}, "shares_within_0.3_eV_of_the_conduction_band_bottom_percent": {"F 2p": 7, "Sc 3d": 1, "the rest": 92}, "shares_of_the_highest_filled_state_percent": {"F 2p": 81, "Cd 4d": 18, "Sc 3d": 1, "the rest": 1}, "shares_of_the_lowest_empty_state_percent": {"F 2p": 6, "the rest": 94}}, "structure": {"cell": {"a": 5.025, "c": 10.109}, "sites": [["Na", "2a", 0, 0, 0], ["Cd", "2a", 0, 0, 0.3309], ["Sc", "2a", 0, 0, 0.6656], ["F", "4c", 0.185, 0.185, 0.5128], ["F", "4c", 0.1902, 0.1902, 0.8146], ["F", "4c", 0.2154, 0.2154, 0.1697]], "relaxed_in": "r²SCAN", "starting_structure": "a calculated one from the Alexandria database"}, "ground_state": {"method": "r²SCAN", "program": "our DFT code", "energy_above_hull_meV_per_atom": 20, "magnetic_order": "none"}, "notes_on_the_results": {"notes": ["The rest of the states lies in shells that aren't named, such as most elements' outer s, or in no orbital, as between the atoms. At the conduction-band bottom it is so large that the named shells are a poor description. Most metals' empty p shells aren't projected on, so their neighbours' counts and shares take in part of that weight."]}, "run_times": {"this_property": ["Our DFT code, r²SCAN single point with density of states (18 atoms, 75 k-points, 726-point k-mesh for the density of states): 36 s on 16 vCPUs (Intel Xeon)."]}}